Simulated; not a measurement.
{"formula": "Ag3ZnAl6", "space_group": "P-3m1", "property": "orbital make-up of the electronic states", "method": {"name": "r²SCAN, with Löwdin's projections of the states", "program": "our DFT code", "known_error": "In our tests on 61 crystals, our DFT code and VASP agreed within 0.05 eV on a centre and 1 point on a share nine times in ten, but another choice of orbitals often changes a share by 10 to 60% of itself, and typically moves a centre by 0.1 eV, or by 0.3 for an early metal's d and 0.7 for a metal's p."}, "notes": ["Our DFT code projects the states on free atoms' orbitals, made orthogonal by Löwdin's method, and our own script averages over energy, so counts and shares are approximate.", "A shell's centre is the mean energy of the middle 80% of its filled states, over all its element's atoms, and its marks are the means around their 10% and 90% points. Its count includes its share of the bonds, so a formally empty shell has one too.", "In our tests against measurement (in arXiv:1505.05245 and arXiv:2007.11150), r²SCAN put the d states of Zn and Cd 1.6 to 3.2 eV too high.", "Energies are from the Fermi level, and states are counted down to −12 eV, or −17 for Zn 3d and Al 3p. A shell may have gaps between its marks, so its centre is a mean and needn't be a level. Weight in a distant band can pull a mark far out, and the centre too.", "Densities of states are of both spins, and are converged to about 5%, except beside narrow peaks and in dips. Those at the Fermi level are averaged over about 0.1 eV, so beside a steep edge they take in its tail."], "caution": "Some of these results are doubtful; see the notes after them.", "values": {"filled_shells": {"Ag 4d": {"electrons_per_atom": 9.8, "centre_eV": -5.85, "lower_mark_eV": -7.1, "upper_mark_eV": -4.4}, "Zn 3d": {"electrons_per_atom": 10.0, "centre_eV": -7.95, "lower_mark_eV": -8.4, "upper_mark_eV": -7.5}, "Al 3p": {"electrons_per_atom": 2.3, "centre_eV": -4.35, "lower_mark_eV": -8.6, "upper_mark_eV": -0.9}}, "states_at_the_fermi_level_per_eV_per_atom": 0.27, "mean_states_per_eV_per_atom_in_ranges_from_the_fermi_level": {"−1.5 to 0 eV": 0.3, "−0.3 to 0 eV": 0.29, "0 to 0.3 eV": 0.3, "0 to 1.5 eV": 0.33}, "shares_at_the_fermi_level_percent": {"Al 3p": 50, "Ag 4d": 5, "Zn 3d": 1, "the rest": 44}, "states_at_the_fermi_level_per_eV_per_atom_of_its_element": {"Ag 4d": 0.045, "Zn 3d": 0.017, "Al 3p": 0.22}}, "structure": {"cell": {"a": 2.904, "c": 22.18}, "sites": [["Ag", "1a", 0, 0, 0], ["Ag", "2c", 0, 0, 0.3008], ["Zn", "1b", 0, 0, 0.5], ["Al", "2d", "1/3", "2/3", 0.1], ["Al", "2d", "1/3", "2/3", 0.4024], ["Al", "2d", "1/3", "2/3", 0.7996]], "relaxed_in": "r²SCAN", "starting_structure": "a calculated one from the Alexandria database"}, "ground_state": {"method": "r²SCAN", "program": "our DFT code", "energy_above_hull_meV_per_atom": 39, "magnetic_order": "none"}, "notes_on_the_results": {"notes": ["Within 1.5 eV of the Fermi level the density of states, per eV and atom and averaged over about 0.1 eV, is highest (0.37) at the upper end of that range. Within 1.5 eV of the Fermi level it is lowest (0.27) at the Fermi level.", "The rest of the states lies in shells that aren't named, such as most elements' outer s, or in no orbital, as between the atoms. At the Fermi level it is so large that the named shells are a poor description. Most metals' empty p shells aren't projected on, so their neighbours' counts and shares take in part of that weight."]}, "run_times": {"this_property": ["Our DFT code, r²SCAN single point with density of states (10 atoms, 588 k-points, 2,028-point k-mesh for the density of states): 14 s on 16 vCPUs (AMD EPYC)."]}}